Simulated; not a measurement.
{"formula": "NaErP4O12", "space_group": "P2_1/c", "property": "effective masses", "method": {"name": "r²SCAN without spin–orbit coupling or phonons, as the bare bands' conductivity masses, averaged over each edge's carriers at 300 K", "program": "Our DFT code and BoltzTraP2 26.3.1"}, "notes": ["A carrier's mass is the harmonic mean over directions.", "The distance to the next band is the least at one k-point, among the states within 0.1 eV of the edge.", "Real 4f levels, which are left out, can lie within the gap, and then take the place of a band edge.", "Values are capped at 50 mₑ. A heavier mass is only rough, and the interpolation's noise can make it far too light.", "Coordinates of k are in the reciprocal axes of the conventional cell.", "The remaining notes are on the crystal's structure and ground state.", "Er is calculated as trivalent, with its 4f electrons held in the core, so their moment and levels are left out. Its PAW file is pslibrary's, regenerated with an added f projector that was set by agreement with VASP.", "The gap in r²SCAN is usually too narrow, but the 4f levels that are left out, above all Pr's and Tb's, can really lie inside a wide gap, and make the real one narrower still."], "caution": "Some of these results are doubtful; see the notes after them.", "values": {"electron_mass_mₑ": 0.54, "electron_masses_by_direction_mₑ": {"at 3° from a": 0.52, "along b": 0.54, "at 3° from the normal to the ab plane": 0.55}, "electron_density_of_states_mass_mₑ": 0.53, "effective_density_of_conduction_states_at_300_K_per_cm3": 9.8e+18, "conduction_bottom_at": "Γ", "distance_to_the_next_conduction_band_eV": 0.65, "hole_mass_mₑ": 7.8, "hole_masses_by_direction_mₑ": {"normal to the ab plane": 3.7, "along b": 10, "along a": "over 50"}, "hole_density_of_states_mass_mₑ": 9.6, "effective_density_of_valence_states_at_300_K_per_cm3": 7.5e+20, "valence_top_at": "near k = (0.25, 0, −0.25)", "distance_to_the_next_valence_band_eV": 0.0}, "structure": {"cell": {"a": 7.144, "b": 12.98, "c": 11.925, "beta": 126.06}, "sites": [["Na", "4e", 0.0607, 0.2233, 0.0613], ["Er", "4e", 0.4636, 0.2193, 0.9767], ["P", "4e", 0.0053, 0.6037, 0.2557], ["P", "4e", 0.1111, 0.6155, 0.7367], ["P", "4e", 0.3461, 0.629, 0.1974], ["P", "4e", 0.4347, 0.0919, 0.7025], ["O", "4e", 0.0735, 0.5124, 0.7918], ["O", "4e", 0.0935, 0.6281, 0.1632], ["O", "4e", 0.1028, 0.1499, 0.8973], ["O", "4e", 0.1938, 0.6115, 0.4075], ["O", "4e", 0.2064, 0.1676, 0.2979], ["O", "4e", 0.2233, 0.689, 0.8545], ["O", "4e", 0.2892, 0.5811, 0.7039], ["O", "4e", 0.3351, 0.7124, 0.1079], ["O", "4e", 0.3483, 0.164, 0.5844], ["O", "4e", 0.354, 0.5211, 0.1359], ["O", "4e", 0.367, 0.1118, 0.7973], ["O", "4e", 0.476, 0.1326, 0.15]], "relaxed_in": "r²SCAN", "starting_structure": "a calculated one from the Materials Project"}, "ground_state": {"method": "r²SCAN", "program": "our DFT code", "energy_above_hull_meV_per_atom": 0, "magnetic_order_without_4f_moments": "none"}, "notes_on_the_results": {"notes": ["The valence band comes within 0.02 eV of its top at Γ too.", "Holes, whose edge lies at a point near k = (0.25, 0, −0.25): 3.70 mₑ normal to the ab plane, 10.2 along b and 53 along a, with a harmonic mean of 7.76. Their band comes within 0.02 eV of that edge at Γ, where the gap counts as direct. Their density-of-states mass, with all bands and valleys, is 9.59 mₑ. At the edge's own wavevector, the next band lies 0.03 eV lower. Among the states within 0.1 eV of the edge, that vertical distance falls to zero."], "on_the_method": {"known_error": "We have no test on bands as narrow as its holes', whose masses depend strongly on the functional, and whose real carriers often hop as small polarons."}}, "run_times": {"this_property": ["Our DFT code, r²SCAN single point with band energies, 6 runs (72 atoms, 12 k-points): from 31 s (bands at 26 k-points) to 2.7 min (bands at 320 k-points) on 16 vCPUs (AMD EPYC), summing to 11 min.", "BoltzTraP2, band interpolation and Boltzmann transport (72 atoms, 16 bands, 457 irreducible k-points): 14 s on 4 vCPUs (AMD EPYC).", "Together these used 2.8 vCPU-hours."]}}